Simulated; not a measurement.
{"formula": "Zn3(AsO4)2·8H2O", "space_group": "C2/m", "property": "effective masses", "method": {"name": "r²SCAN+rVV10 without spin–orbit coupling or phonons, as the bare bands' conductivity masses, averaged over each edge's carriers at 300 K", "program": "The DFT code and BoltzTraP2 26.3.1", "known_error": "We have no test on bands as narrow as its holes', whose masses depend strongly on the functional, and whose real carriers often hop as small polarons, while in our tests the electrons' masses of 12 semiconductors were 8% off HSE06's."}, "notes": ["A carrier's mass is the harmonic mean over directions.", "The distance to the next band is the least at one k-point, among the states within 0.1 eV of the edge.", "A density-of-states mass gives the effective density of states at 300 K, and can lie under the conductivity mass where a band isn't parabolic.", "Coordinates of k are in the reciprocal axes of the conventional cell.", "The remaining notes are on the crystal's structure and ground state.", "The gap in r²SCAN+rVV10 is typically 20 to 30% too narrow, by our tests."], "caution": "The crystal's structure or ground state is in some doubt; see the notes after the results.", "values": {"electron_mass_mₑ": 0.44, "electron_masses_by_direction_mₑ": {"at 26° from the normal to the ab plane": 0.41, "at 4° from [10−1]": 0.45, "along b": 0.48}, "electron_mass_within_layers_mₑ": 0.42, "electron_density_of_states_mass_mₑ": 0.44, "effective_density_of_conduction_states_at_300_K_per_cm3": 7.2e+18, "conduction_bottom_at": "Γ", "distance_to_the_next_conduction_band_eV": 2.06, "hole_mass_mₑ": 11, "hole_masses_by_direction_mₑ": {"at 7° from c": 6.2, "along b": 14, "at 7° from the normal to the bc plane": 25}, "hole_mass_within_layers_mₑ": 9.9, "hole_density_of_states_mass_mₑ": 8.1, "effective_density_of_valence_states_at_300_K_per_cm3": 5.8e+20, "valence_top_at": "zone-boundary point k = (1, 0, −0.5)", "distance_to_the_next_valence_band_eV": 0.08}, "structure": {"cell": {"a": 10.18, "b": 13.063, "c": 4.724, "beta": 105.2}, "sites": [["Zn", "2a", 0, 0, 0], ["Zn", "4g", 0, 0.3816, 0], ["H", "8j", 0.0346, 0.2132, 0.2813], ["H", "8j", 0.1224, 0.083, 0.64], ["H", "8j", 0.1261, 0.2965, 0.4869], ["H", "8j", 0.1879, 0.1322, 0.9509], ["As", "4i", 0.315, 0, 0.3742], ["O", "4i", 0.1474, 0, 0.3804], ["O", "4i", 0.4063, 0, 0.7279], ["O", "8j", 0.0992, 0.1176, 0.8077], ["O", "8j", 0.1003, 0.2684, 0.2865], ["O", "8j", 0.159, 0.3895, 0.7901]], "relaxed_in": "r²SCAN+rVV10", "starting_structure": "a measured one from the Crystallography Open Database"}, "ground_state": {"method": "r²SCAN+rVV10", "program": "dft", "energy_above_hull_meV_per_atom": 0, "magnetic_order": "none"}, "notes_on_the_results": {"notes": ["The remaining notes are on the crystal's structure and ground state.", "Learned potentials relaxed some other structures of this formula and put them higher, and DFT didn't calculate them, so one may still be lower."]}, "run_times": {"this_property": ["r²SCAN+rVV10 single point with band energies, 6 runs (37 atoms, 36 k-points): from 7 s (bands at 5 k-points) to 38 s (bands at 320 k-points) on 16 vCPUs (AMD EPYC), summing to 2.0 min.", "BoltzTraP2, band interpolation and Boltzmann transport (37 atoms, 5 bands, 403 irreducible k-points): 19 s on 4 vCPUs (Intel Xeon).", "Together these used 34 vCPU-minutes."]}}